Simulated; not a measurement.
{"formula": "Na3Li2SbO5", "space_group": "C2/m", "property": "relaxed structure and formation energy", "method": {"name": "r²SCAN", "program": "dft", "known_error": "On oxides and halides in our tests, it missed measured formation enthalpies by 0.07 eV per atom and volumes by 1% on average. Its competing phases and elements may have used any of our builds. Put on one zero, their energies agreed within 0.13 meV per atom in nine of ten, but about one magnetic run in fifty ended in another state."}, "notes": ["A learned potential took the relaxation's first steps, and DFT finished it. No distortion of lower symmetry was looked for, except any that an order of spins or orbitals brings, so the crystal may be unstable against one.", "The values with spin–orbit coupling rest on a further run, with no atom moved. All the others leave it out.", "The hull is built from a list of measured and predicted phases of these elements, in the same method. Most of those were relaxed by a learned potential and then loosely by DFT, which in a few left the potential's cell as it was.", "A label such as Na1 counts that element's sites, in the structure's order.", "The formation energy is relative to bcc Na, bcc Li, rhombohedral Sb and O₂ molecules.", "Our list of phases has no other structure of this formula, so none was compared.", "The gap in r²SCAN is typically 20 to 30% too narrow, by our tests."], "values": {"formation_energy_eV_per_atom": -1.822, "energy_above_hull_meV_per_atom": 49, "cohesive_energy_eV_per_atom": 3.92, "band_gap_eV": 2.95, "gap_is_direct": false, "least_direct_gap_eV": 3.26, "density_g_per_cm3": 3.65, "volume_Å3_per_atom": 11.76, "magnetic_order": "none", "formation_energy_with_spin_orbit_eV_per_atom": -1.818, "band_gap_with_spin_orbit_eV": 2.96, "least_direct_gap_with_spin_orbit_eV": 3.27, "dimensions_of_bonding": 3, "is_polar": false, "nearest_neighbours_Å": {"Li–O": 1.95, "Sb–O": 1.97, "Na–O": 2.18}, "neighbours": {"Na1": "4 O (2 at 2.26 and 2 at 2.30 Å) [NaO₄ square, angles 77 to 103°]", "Na2": "5 O at 2.18 to 2.45 Å [distorted NaO₅ square pyramid]", "Li": "5 O at 1.95 to 2.26 Å [distorted LiO₅ square pyramid]", "Sb": "6 O (2 at 1.97, 2 at 1.99 and 2 at 2.11 Å) [SbO₆ octahedron]", "O1": "2 Sb at 2.11 Å, 2 Li at 2.26 Å and 2 Na at 2.45 Å", "O2": "3 Li (1 at 1.95 and 2 at 2.16 Å), 1 Sb at 1.97 Å and 2 Na at 2.24 and 2.26 Å", "O3": "1 Sb at 1.99 Å, 4 Na (2 at 2.18, 1 at 2.30 and 1 at 2.40 Å) and 1 Li at 2.24 Å"}, "shortest_distances_of_other_pairs_Å": {"Li–Li": 2.62, "Na–Li": 2.82, "Na–Na": 2.89, "Li–Sb": 2.99, "Na–Sb": 3.17}, "lowest_mixture_of_other_formulas": [{"formula": "Na3SbO4", "space_group": "P2/c", "share_of_atoms": 0.727, "formation_energy_eV_per_atom": -1.829, "structure_is_from": "the Materials Project"}, {"formula": "Li2O", "space_group": "Fm-3m", "share_of_atoms": 0.273, "formation_energy_eV_per_atom": -1.982, "structure_is_from": "the Materials Project"}], "energy_above_that_mixture_meV_per_atom": 49}, "structure": {"cell": {"a": 10.134, "b": 4.226, "c": 6.348, "beta": 107.93}, "sites": [["Na", "2a", 0, 0, 0], ["Na", "4i", 0.2996, 0, 0.1646], ["Li", "4i", 0.3086, 0, 0.6125], ["Sb", "2c", 0, 0, 0.5], ["O", "2d", 0, 0.5, 0.5], ["O", "4i", 0.1447, 0, 0.3517], ["O", "4i", 0.1484, 0, 0.7898]], "relaxed_in": "r²SCAN", "before_relaxation": {"source": "a calculated one, made by putting other elements into a structure from the Materials Project or the Crystallography Open Database and relaxing it with the learned potential PET-OMat", "space_group": "C2/m", "cell": {"a": 10.332, "b": 4.282, "c": 6.445, "beta": 108.03}, "sites": [["Na", "2a", 0, 0, 0], ["Na", "4i", 0.3005, 0, 0.167], ["Li", "4i", 0.3096, 0, 0.6091], ["Sb", "2c", 0, 0, 0.5], ["O", "2d", 0, 0.5, 0.5], ["O", "4i", 0.1448, 0, 0.3531], ["O", "4i", 0.1473, 0, 0.7902]]}}, "notes_on_the_results": {"notes": ["Through its 4 O, Na1 shares edges with 2 Na and 2 Sb, and corners with 4 Na (Na–O–Na 96°) and 8 Li. Through its 5 O, Na2 shares edges with 3 Na, 3 Li and 2 Sb, and corners with 5 Na (Na–O–Na 96 to 180°), 2 Li and 2 Sb. Through its 5 O, Li shares edges with 3 Na, 2 Li and 3 Sb, and corners with 6 Na and 3 Li (Li–O–Li 156 to 180°). Through its 6 O, Sb shares edges with 6 Na and 6 Li, and corners with 4 Na and 2 Sb (Sb–O–Sb 180°).", "No moments survive from a start with parallel spins.", "The band gap is indirect, from a point near k = (0, 0.43, 0.5) to Γ. The least direct gap lies at Γ. Here k is in the reciprocal axes of the conventional cell."]}, "run_times": {"relaxation_and_ground_state": ["The learned potential PET-MAD, first guess at the structure, which DFT may not use (11 atoms): 13 s on 4 vCPUs (Intel Xeon).", "r²SCAN single point, 2 runs (11 atoms): 3 s (50 k-points) and 4 s (72 k-points, spin-polarised) on 4 vCPUs.", "r²SCAN single point (11 atoms, 288 k-points): 2 s on one H100 GPU.", "r²SCAN relaxation (11 atoms, 72 k-points, 5 steps): 9 s on 4 vCPUs (Intel Xeon 6975P-C).", "r²SCAN single point with band energies (11 atoms, 72 k-points, bands at 157 k-points): 10 s on 4 vCPUs (Intel Xeon).", "r²SCAN single point with band energies (11 atoms, 72 k-points, bands at 29 k-points): 4 s on 16 vCPUs (Intel Xeon).", "r²SCAN+SOC single point with band energies (11 atoms, 50 k-points, bands at 12 k-points): 8 s on 4 vCPUs (Intel Xeon).", "Together these used 4.2 vCPU-minutes and 2 s of an H100."]}}